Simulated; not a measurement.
{"formula": "RhGa3", "space_group": "P4_2/mnm", "property": "relaxed structure and ground state", "method": {"name": "vdW-DF-cx", "program": "VASP 6.6.1", "in_general": "The crystal is relaxed with density functional theory in VASP, a plane-wave PAW code, using vdW-DF-cx, a nonlocal van der Waals functional, with spin. DFT starts from a learned potential's guess (PET-MAD or PET-OMat) where that lies near the starting structure, and from the starting structure too where the guess goes far. A few collinear magnetic orders are tried wherever a moment survives, and the relaxation keeps the starting symmetry unless such an order lowers it. All this is at 0 K, for perfectly ordered crystals, without zero-point energy, spin–orbit coupling or a Hubbard U. VASP gives the energies, forces and stresses, and our own optimiser moves the atoms and the cell, with the stress corrected for the finite cutoff."}, "structure": {"cell": {"a": 6.484, "c": 6.579}, "sites": [["Rh", "4f", 0.1584, 0.1584, 0], ["Ga", "4c", 0, 0.5, 0], ["Ga", "8j", 0.3548, 0.3548, 0.2505]], "relaxed_in": "vdW-DF-cx", "starting_structure": "a calculated one from the Materials Project", "before_relaxation": {"space_group": "P4_2/mnm", "cell": {"a": 6.484, "c": 6.594}, "sites": [["Rh", "4f", 0.1601, 0.1601, 0], ["Ga", "4c", 0, 0.5, 0], ["Ga", "8j", 0.3571, 0.3571, 0.2493]]}}, "values": {"volume_Å3_per_atom": 17.29, "density_g_per_cm3": 7.49, "formation_energy_eV_per_atom": -0.405, "band_gap_eV": 0.0, "magnetic_order": "none"}, "notes_on_the_results": {"notes": ["Relaxed RhGa₃: space group P4_2/mnm, 16 atoms in the primitive cell, 17.29 Å³ per atom, 7.49 g/cm³", "Neighbours: Rh has 8 Ga (4 at 2.44 and 4 at 2.56 Å) and 1 Rh at 2.91 Å. Ga1 has 2 Rh at 2.44 Å (180° apart) and 8 Ga at 2.98 Å. Ga2 has 3 Rh (1 at 2.44 and 2 at 2.56 Å) and 5 Ga (1 at 2.66 and 4 at 2.98 Å).", "Formation energy: −0.405 eV per atom, from fcc Rh (space group Fm-3m) and α-Ga (space group Cmce).", "Magnetism: no moments survive from a start with parallel spins.", "Band gap (vdW-DF-cx): none, as the valence and conduction bands overlap, by at least 0.59 eV. The density of states at the Fermi level, averaged over about 0.1 eV, is 0.19 per eV per atom."]}, "run_times": {"this_calculation": ["VASP, vdW-DF-cx single point, 2 runs (16 atoms): 45 s (3×3×3 k-mesh, spin-polarised, light settings) and 1.9 min (180 k-points) on 32 vCPUs.", "The learned potential PET-OMat, finite-difference Hessian to precondition DFT's relaxation (16 atoms): 15 s on 4 vCPUs (Intel Xeon).", "VASP, vdW-DF-cx relaxation (16 atoms, 5×5×5 k-mesh, 4 steps): 3.5 min on 32 vCPUs (Intel Xeon).", "VASP, vdW-DF-cx single point with band energies (16 atoms, 144 k-points, bands at 247 k-points): 8.6 min on 32 vCPUs (AMD EPYC).", "Together these used 7.9 vCPU-hours."]}}